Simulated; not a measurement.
{"formula": "SrMgSbBr", "space_group": "R-3m", "property": "orbital make-up of the electronic states", "method": {"name": "r²SCAN+rVV10, with Löwdin's projections of the states", "program": "our DFT code", "known_error": "In our tests on 61 crystals, our DFT code and VASP agreed within 0.05 eV on a centre and 1 point on a share nine times in ten, but another choice of orbitals often changes a share by 10 to 60% of itself, and typically moves a centre by 0.1 eV, or by 0.3 for an early metal's d and 0.7 for a metal's p."}, "notes": ["Our DFT code projects the states on free atoms' orbitals, made orthogonal by Löwdin's method, and our own script averages over energy, so counts and shares are approximate.", "A shell's centre is the mean energy of the middle 80% of its filled states, over all its element's atoms, and its marks are the means around their 10% and 90% points. Its count includes its share of the bonds, so a formally empty shell has one too.", "Energies are from the valence-band top, and states are counted down to −17 eV. A shell may have gaps between its marks, so its centre is a mean and needn't be a level. Weight in a distant band can pull a mark far out, and the centre too.", "The shares of the highest filled and the lowest empty state are means over any states that are degenerate with them. Those within 0.3 eV can differ, since a flatter band nearby can outweigh that state.", "The empty d shell of Sr is projected on for the shares, and not for the counts.", "The d shell of Sr is wide enough to take in part of the neighbours' states, so its weight in the filled states can be too high.", "These states are calculated without spin–orbit coupling, which would split Br 4p and Sb 5p.", "The remaining notes are on the crystal's structure and ground state.", "The gap in r²SCAN+rVV10 is typically 20 to 30% too narrow, by our tests.", "With spin–orbit coupling a gap in r²SCAN+rVV10 is usually too narrow, so it needn't be nearer the real one than the gap without."], "caution": "Some of these results are doubtful; see the notes after them.", "structure": {"cell": {"a": 4.716, "c": 39.53}, "sites": [["Sr", "6c", 0, 0, 0.0995], ["Mg", "6c", 0, 0, 0.3081], ["Sb", "6c", 0, 0, 0.3813], ["Br", "6c", 0, 0, 0.1987]], "relaxed_in": "r²SCAN+rVV10", "starting_structure": "a calculated one from the Alexandria database"}, "values": {"filled_shells": {"Sb 5s": {"electrons_per_atom": 1.8, "centre_eV": -8.51, "lower_mark_eV": -9.0, "upper_mark_eV": -6.9}, "Sb 5p": {"electrons_per_atom": 5.0, "centre_eV": -1.51, "lower_mark_eV": -3.2, "upper_mark_eV": -0.5}, "Br 4p": {"electrons_per_atom": 5.7, "centre_eV": -3.62, "lower_mark_eV": -4.3, "upper_mark_eV": -2.8}}, "shares_within_0.3_eV_of_the_valence_band_top_percent": {"Sb 5p": 86, "Sr 4d": 9, "Br 4p": 2, "the rest": 3}, "shares_within_0.3_eV_of_the_conduction_band_bottom_percent": {"Sr 4d": 46, "Sb 5p": 5, "Br 4p": 2, "Sb 5s": 1, "the rest": 46}, "shares_of_the_highest_filled_state_percent": {"Sb 5p": 88, "Sr 4d": 7, "Br 4p": 3, "the rest": 2}, "shares_of_the_lowest_empty_state_percent": {"Sr 4d": 50, "Sb 5p": 4, "Sb 5s": 1, "Br 4p": 1, "the rest": 44}}, "ground_state": {"method": "r²SCAN+rVV10", "program": "our DFT code", "energy_above_hull_meV_per_atom": 23, "magnetic_order": "none"}, "notes_on_the_results": {"notes": ["The rest of the states lies in shells that aren't named, such as most elements' outer s, or in no orbital, as between the atoms. At the conduction-band bottom it is so large that the named shells are a poor description. Most metals' empty p shells aren't projected on, so their neighbours' counts and shares take in part of that weight."]}, "run_times": {"this_property": ["Our DFT code, r²SCAN+rVV10 single point with density of states, 2 runs (8 atoms, 6×6×6 k-mesh, 14×14×14 k-mesh for the density of states): 27 to 36 s each on 16 vCPUs (Intel Xeon).", "Of these, the runs added for the analysis of the shells (methods run: r²SCAN+rVV10) used 7.2 vCPU-minutes.", "Of these, the runs added for the analysis of the band edges (methods run: r²SCAN+rVV10) used 9.6 vCPU-minutes.", "A calculation may also rest on runs that weren't added for it."]}}